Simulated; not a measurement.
{"formula": "La3RuSi2", "space_group": "Pnma", "property": "orbital make-up of the electronic states", "method": {"name": "r²SCAN, with Löwdin's projections of the states", "program": "our DFT code", "known_error": "In our tests on 61 crystals, our DFT code and VASP agreed within 0.05 eV on a centre and 1 point on a share nine times in ten, but another choice of orbitals often changes a share by 10 to 60% of itself, and typically moves a centre by 0.1 eV, or by 0.3 for an early metal's d and 0.7 for a metal's p."}, "notes": ["Our DFT code projects the states on free atoms' orbitals, made orthogonal by Löwdin's method, and our own script averages over energy, so counts and shares are approximate.", "A shell's centre is the mean energy of the middle 80% of its filled states, over all its element's atoms, and its marks are the means around their 10% and 90% points. Its count includes its share of the bonds, so a formally empty shell has one too.", "Energies are from the Fermi level, and states are counted down to −12 eV, or −17 for La 5d and Si 3p. A shell may have gaps between its marks, so its centre is a mean and needn't be a level. Weight in a distant band can pull a mark far out, and the centre too.", "Densities of states are of both spins, and are converged to about 5%, except beside narrow peaks and in dips. Those at the Fermi level are averaged over about 0.1 eV, so beside a steep edge they take in its tail.", "The rest of the states lies in shells that aren't named, such as most elements' outer s, or in no orbital, as between the atoms. Most metals' empty p shells aren't projected on, so their neighbours' counts and shares take in part of that weight.", "The d shell of La is wide enough to take in part of the neighbours' states, so its weight in the filled states and at the Fermi level can be too high.", "The f shell of La is empty in the free atom, so its count is mixed in from other states, and its weight in the filled states and at the Fermi level depends much on the projection."], "values": {"filled_shells": {"La 5d": {"electrons_per_atom": 2.1, "centre_eV": -1.88, "lower_mark_eV": -5.8, "upper_mark_eV": -0.3}, "La 4f": {"electrons_per_atom": 0.2, "centre_eV": -1.32, "lower_mark_eV": -3.7, "upper_mark_eV": -0.2}, "Ru 4d": {"electrons_per_atom": 7.4, "centre_eV": -2.09, "lower_mark_eV": -3.5, "upper_mark_eV": -0.6}, "Si 3p": {"electrons_per_atom": 2.9, "centre_eV": -1.89, "lower_mark_eV": -3.4, "upper_mark_eV": -0.4}}, "states_at_the_fermi_level_per_eV_per_atom": 0.66, "mean_states_per_eV_per_atom_in_ranges_from_the_fermi_level": {"−1.5 to 0 eV": 0.89, "−0.3 to 0 eV": 0.91, "0 to 0.3 eV": 0.49, "0 to 1.5 eV": 0.8}, "shares_at_the_fermi_level_percent": {"La 5d": 41, "Si 3p": 25, "Ru 4d": 21, "La 4f": 6, "the rest": 7}, "states_at_the_fermi_level_per_eV_per_atom_of_its_element": {"La 5d": 0.55, "La 4f": 0.078, "Ru 4d": 0.82, "Si 3p": 0.5}}, "structure": {"cell": {"a": 12.241, "b": 4.417, "c": 11.545}, "sites": [["La", "4c", 0.0637, 0.25, 0.1168], ["La", "4c", 0.2138, 0.25, 0.7902], ["La", "4c", 0.3824, 0.25, 0.0502], ["Ru", "4c", 0.1229, 0.25, 0.3434], ["Si", "4c", 0.2909, 0.25, 0.4788], ["Si", "4c", 0.4716, 0.25, 0.8102]], "relaxed_in": "r²SCAN", "starting_structure": "a calculated one from the Alexandria database"}, "ground_state": {"method": "r²SCAN", "program": "our DFT code", "energy_above_hull_meV_per_atom": 44, "magnetic_order": "none"}, "notes_on_the_results": {"notes": ["Within 1.5 eV of the Fermi level the density of states, per eV and atom and averaged over about 0.1 eV, is highest (1.14) at +1.40 eV. Within 1.5 eV of the Fermi level it is lowest (0.49) at +0.20 eV."]}, "run_times": {"this_property": ["Our DFT code, r²SCAN single point with density of states (24 atoms, 72 k-points, 540-point k-mesh for the density of states): 1.8 min on 16 vCPUs (AMD EPYC)."]}}